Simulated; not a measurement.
{"formula": "Sr2TeCl2", "space_group": "P-3m1", "property": "spin–orbit splittings at the band edges", "method": {"name": "r²SCAN with spin–orbit coupling", "program": "dft", "known_error": "In our tests on 11 semiconductors with no atom heavier than tellurium, r²SCAN's split-off energies were typically 5% under the measured ones (in Carrier and Wei, arXiv:cond-mat/0403409), while its gaps are usually too narrow, and its spin splittings have had only one test against measurement (Sakano et al., arXiv:1205.3005)."}, "notes": ["The bands, and so the gap, were made self-consistent with spin–orbit coupling, with no atom moved.", "The crystal has an inversion, which with time reversal keeps every level twofold, so no band's spins are split.", "The remaining notes are on the crystal's structure and ground state.", "The gap in r²SCAN+rVV10 is typically 20 to 30% too narrow, by our tests.", "With spin–orbit coupling a gap in r²SCAN+rVV10 is usually too narrow, so it needn't be nearer the real one than the gap without."], "caution": "Some of these results are doubtful; see the notes after them.", "values": {"r²SCAN_gap_without_the_coupling_eV": 3.44, "r²SCAN_gap_with_the_coupling_eV": 3.21, "valence_top_at": "Γ", "conduction_bottom_at": "M", "valence_spin_splitting_meV": 0, "valence_spin_splitting_coefficient_α_eV_Å": 0, "conduction_spin_splitting_meV": 0, "conduction_spin_splitting_coefficient_α_eV_Å": 0}, "structure": {"cell": {"a": 4.778, "c": 7.996}, "sites": [["Sr", "2d", "1/3", "2/3", 0.2406], ["Te", "1a", 0, 0, 0], ["Cl", "2d", "1/3", "2/3", 0.6258]], "relaxed_in": "r²SCAN+rVV10", "starting_structure": "a calculated one from the Alexandria database"}, "ground_state": {"method": "r²SCAN+rVV10", "program": "dft", "energy_above_hull_meV_per_atom": 16, "magnetic_order": "none"}, "notes_on_the_results": {"notes": ["Without the coupling, the valence edge at Γ has three levels within 564 meV. With it, the second pair of levels there lies 304 meV lower than the first, and the third 985 meV lower. The closest fit to one threefold level has a split-off energy of 662 meV. That doesn't count as a value, since levels so far apart may be unrelated, and fit by chance.", "Without the coupling, the conduction edge isn't a threefold level that lies clear of the other bands, so it gets no split-off energy."]}, "run_times": {"this_property": ["r²SCAN single point, 2 runs (5 atoms): 5 s (75 k-points) and 8 s (288 k-points) on 4 vCPUs (Intel Xeon).", "r²SCAN single point with band energies, 2 runs (5 atoms, 75 k-points): 9 s (bands at 24 k-points) and 12 s (bands at 68 k-points) on 4 vCPUs (Intel Xeon).", "r²SCAN+SOC single point with band energies (5 atoms, 75 k-points, with a search for the band edges over many further k-points): 3 s on 16 vCPUs (AMD EPYC).", "Together these used 3.1 vCPU-minutes."]}}